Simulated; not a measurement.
{"material": "amorphous Hf₂Si₂O₅N₂", "defect": "Ti in place of Hf", "method": "These results are calculated by density functional theory, in the hybrid HSE06 unless a key names another functional. The film is modelled by 6 periodic cells, with no surface, which were chosen from 12 for a low energy, a wide gap and few dangling bonds. First the learned potential PET-MAD-S 1.6 quenched them from the melt at about 70 K/ps, with springs to keep hot anions from pairing. r²SCAN then aged each by keeping whichever of over 100 local disturbances lowered it, and r²SCAN+rVV10 relaxed it to zero stress. Plain r²SCAN then relaxed its atoms once more. Each site is a random Hf atom of a cell. The film only relaxes about the defect, and isn't melted or annealed with it, so an impurity that was there during growth may be bonded otherwise. Our plane-wave PAW DFT code relaxed each charge at fixed volume and spin, first in r²SCAN (500 eV) from distorted starts and from the neighbouring charges' structures, and then in HSE06 (450 eV) from the best of those, at Γ. Spin–orbit coupling and zero-point motion are left out. Charged cells have Kumagai and Oba's correction, and vertical levels that of Gake et al., both in our own code, with the film's dielectric constants from perturbation theory in r²SCAN, at Γ in one to three of its cells.", "known_error": "In our tests, mostly on vacancies, H and main-group guests in oxides and nitrides, a site's thermodynamic level in HSE06 moved by 0.05 eV in VASP at the same structures (root mean square), by 0.2 in a cell four times as large, and by 0.2 with 60% more starts, which moved a mean of six sites by 0.1. Most hardly moved, and a few by 1 eV or more. Those starts moved HSE06's vertical levels by 0.4 eV, and formation energies in both HSE06 and r²SCAN by 0.2, apart from two sites in Si₃N₄. Where we compared them, HSE06's gaps of such cells lay from about 1.5 eV under measured ones (SiO₂ and AlN) to about 1 over (Nb₂O₅), so whether a level near an edge is in a real film's gap isn't settled.", "check_against_measurements": "We found no measured level of an identified defect in an amorphous nitride. In HSE06, eleven vertical levels in amorphous oxides were 0.9 eV from measured absorption, photoemission and detrapping energies (root mean square), which misses our bar of 0.6, though an absorption also has the attraction that these leave out. The error in a change was 1.2 eV, against 2.1 for predicting none. HSE06's thermodynamic levels in two silicate glasses failed against redox potentials in melts: under 80% of pairs were in order, and changes were worse than predicting none. A melt compensates each charge and these cells don't, and the errors follow the defect's charge, by about 1 eV for each unit.", "definitions": "A level is the Fermi level at which two relaxed charges are equal in energy, whatever barrier lies between them. A vertical level keeps the atoms of its first charge, and has no attraction between electron and hole. Each method's edges are its own highest filled and lowest empty levels of the same cell with nothing added. They can be tail states, and they and the film's own traps can lie on the miscoordinated atoms that a fast quench leaves. U is the level at which a charge gains an electron less that at which it loses one. It is given only at sites where every carrier is on or beside the defect, and the spin on the Ti changes in both steps with no bond between anions made or broken, so its mean needn't be the difference of the mean levels. A carrier counts as spread if under about half of it lies in a sphere of 15 atoms' volume. So small a cell can't hold a shallow, hydrogen-like state. A state with no unpaired electron is spin-restricted. Each method has its own state of each charge, which is the lowest that it found, except that one with a spread carrier has to be 0.7 eV lower to count, and one with a carrier trapped elsewhere 0.5 eV. Charges that weren't tried can be lower, as the film itself can trap further carriers. A bond is any contact within 0.45 Å of the covalent radii's sum that no third atom bridges at over 80°. Formation energies have the Fermi level at the method's own valence edge, and exchange atoms with ω-Ti and hcp Hf. They leave out what the glass itself gained, where undoing the defect shows a gain. If the Ti held all the change, its formal valence would be the charge plus 4. An atom's spin or share is that in its Voronoi cell.", "charges_tried": ["+1", "0", "−1", "−2"], "site": "6 of 6", "place_angstrom": [7.58, 7.58, 1.77], "bonds_of_the_Hf_that_was_there_in_r2scan": "N at 2.05, O at 2.10, O at 2.16, N at 2.20, O at 2.27, N at 2.32 Å", "the_host_cells_atoms_by_number_of_bonds_in_r2scan": {"Hf": {"5": 5, "6": 11, "7": 4}, "N": {"3": 12, "4": 8}, "O": {"2": 18, "3": 31, "4": 1}, "Si": {"4": 18, "5": 2}}, "structure_before_relaxing_made_from_the_r2scan_host": {"lattice_angstrom": [[11.024, -0.077, -0.093], [-0.079, 11.324, 0.432], [-0.09, 0.417, 10.899]], "positions_angstrom": {"Hf1": [6.09, 1.53, 8.98], "Hf2": [8.43, 10.49, 3.09], "Hf3": [1.58, 3.59, 2.9], "Hf4": [5.06, 10.51, 1.46], "Hf5": [4.3, 9.34, 9.01], "Hf6": [10.62, 0.95, 1.78], "Hf7": [9.83, 2.17, 5.11], "Hf8": [8.04, 10.81, 10.85], "Hf9": [10.64, 4.67, 10.72], "Hf10": [9.04, 4.27, 2.69], "Hf11": [8.97, 3.08, 8.25], "Hf12": [4.2, 6.08, 1.06], "Hf13": [1.22, 7.35, 8.74], "Hf14": [5.39, 2.86, 1.69], "Hf15": [4.66, 0.62, 5.71], "Hf16": [5.88, 6.02, 4.32], "Hf17": [6.83, 9.03, 6.54], "Hf18": [0.62, 0.16, 7.28], "Hf19": [3.32, 4.26, 9.53], "N20": [4.47, 4.18, 0.36], "N21": [9.35, 8.42, 0.52], "N22": [6.38, 4.64, 5.89], "N23": [2.34, 3.89, 4.8], "N24": [6.11, 8.58, 8.34], "N25": [2.77, 8.55, 7.94], "N26": [10.35, 4.59, 8.78], "N27": [3.22, 1.87, 6.71], "N28": [10.28, 10.21, 2.36], "N29": [0.1, 7.03, 10.56], "N30": [4.55, 11.36, 8.29], "N31": [3.53, 11.46, 4.35], "N32": [8.59, 0.63, 0.89], "N33": [2.95, 11.33, 1.57], "N34": [6.99, 7.4, 5.27], "N35": [7.08, 9.57, 1.71], "N36": [0.62, 6.29, 7.1], "N37": [1.99, 0.59, 9.16], "N38": [8.11, 6.02, 3.23], "N39": [8.09, 1.12, 8.86], "O40": [8.86, 3.36, 10.31], "O41": [8.59, 8.53, 3.56], "O42": [5.82, 3.94, 3.45], "O43": [9.76, 11.42, 6.86], "O44": [5.31, 10.02, 5.45], "O45": [4.89, 7.45, 10.23], "O46": [0.99, 9.53, 0.45], "O47": [0.25, 1.16, 10.98], "O48": [2.34, 5.95, 9.48], "O49": [0.98, 5.07, 1.56], "O50": [7.14, -0.26, 6.49], "O51": [7.63, 3.17, 1.69], "O52": [4.08, 6.22, 5.09], "O53": [8.42, 1.95, 6.56], "O54": [4.57, 9.25, 2.95], "O55": [1.57, 3.82, 7.44], "O56": [10.68, 3.61, 3.78], "O57": [8.69, 10.21, 8.87], "O58": [9.91, 6.76, 5.06], "O59": [10.83, 1.75, 8.39], "O60": [9.41, 0.84, 3.57], "O61": [9.27, 7.57, 8.9], "O62": [6.63, 5.94, 8.47], "O63": [1.45, 6.4, 4.51], "O64": [0.75, 8.58, 5.9], "O65": [3.11, 8.83, 5.13], "O66": [4.48, 4.62, 7.97], "O67": [5.93, 1.95, 5.16], "O68": [1.47, 3.31, 10.19], "O69": [11.08, 9.4, 8.26], "O70": [7.42, 7.37, 10.6], "O71": [0.76, 1.85, 5.85], "O72": [6.83, 3.38, 8.17], "O73": [10.47, 2.99, 1.45], "O74": [3.44, 2.48, 2.37], "O75": [6.36, 2.54, 10.73], "O76": [8.83, 8.86, 6.69], "O77": [1.34, 1.47, 2.88], "O78": [6.04, 11.15, 10.55], "O79": [9.16, 5.91, 11.56], "O80": [8.17, 3.26, 4.29], "O81": [3.55, 10.05, 10.79], "O82": [10.08, 3.82, 6.45], "O83": [5.72, 6.71, 2.21], "O84": [4.07, 2.23, 9.29], "O85": [0.35, 7.68, 2.18], "O86": [5.6, 0.86, 1.91], "O87": [3.16, 5.25, 2.84], "O88": [2.58, 7.16, 0.89], "O89": [2.0, 10.73, 6.64], "Si90": [8.4, 0.37, 7.3], "Si91": [9.38, 7.33, 10.55], "Si92": [3.4, 1.16, 8.24], "Si93": [4.08, 9.84, 4.34], "Si94": [0.16, 4.71, 7.44], "Si95": [0.42, 7.02, 5.6], "Si96": [2.19, 9.13, 6.43], "Si97": [6.04, 4.7, 7.55], "Si98": [2.03, 2.91, 6.14], "Si99": [2.28, 10.51, 0.27], "Si100": [2.82, 5.51, 4.44], "Si101": [0.88, 1.87, 9.71], "Si102": [1.08, 6.67, 1.13], "Si103": [9.5, 8.98, 8.13], "Si104": [6.31, 7.25, 9.37], "Si105": [10.78, 8.97, 1.37], "Si106": [2.92, 0.9, 2.57], "Si107": [7.98, 2.14, 0.44], "Si108": [8.48, 7.16, 4.46], "Si109": [6.6, 3.36, 4.82], "Ti110": [7.58, 7.58, 1.77]}}, "gap_in_hse06_ev": 4.27, "gap_in_r2scan_ev": 3.34, "levels": [{"charges": "+1/0", "above_valence_edge_in_hse06_ev": 0.59, "below_conduction_edge_in_hse06_ev": 3.68, "above_valence_edge_in_r2scan_ev": 0.05, "notes_on_hse06": ["Here the spin changes on the atoms beside the Ti, and hardly on the Ti itself."]}, {"charges": "0/−1", "above_valence_edge_in_hse06_ev": 2.77, "below_conduction_edge_in_hse06_ev": 1.51, "above_valence_edge_in_r2scan_ev": 2.44}, {"charges": "−1/−2", "above_valence_edge_in_hse06_ev": 3.91, "below_conduction_edge_in_hse06_ev": 0.37, "above_valence_edge_in_r2scan_ev": 2.89}], "vertical_levels": [{"from_charge": "+1", "to_charge": "0", "above_valence_edge_in_hse06_ev": 1.99, "below_conduction_edge_in_hse06_ev": 2.29}, {"from_charge": "0", "to_charge": "−1", "above_valence_edge_in_hse06_ev": 4.01, "below_conduction_edge_in_hse06_ev": 0.27}, {"from_charge": "−1", "to_charge": "0", "above_valence_edge_in_hse06_ev": 1.68, "below_conduction_edge_in_hse06_ev": 2.6}, {"from_charge": "−2", "to_charge": "−1", "above_valence_edge_in_hse06_ev": 1.35, "below_conduction_edge_in_hse06_ev": 2.93}], "u_by_charge_in_hse06_ev": {"−1": 1.14}, "states_in_hse06": [{"charge": "+1", "unpaired_electrons": 1, "carriers": "on or beside the defect", "lowest_of_the_charges_tried_at_fermi_levels": "below 0.59 eV", "formation_energy_in_r2scan_ev": 1.13, "correction_included_in_hse06_ev": -0.11, "bonds_of_the_added_Ti": "N at 1.85, O at 1.89, O at 1.95, N at 2.06, N at 2.13 Å", "atoms_with_most_spin": [{"atom": "N38", "spin": 0.82, "from_the_added_atom_angstrom": 2.1, "bonds": "Si at 1.79, Ti at 2.06, Hf at 2.30 Å"}], "other_minima": [{"uncorrected_energy_over_this_in_hse06_ev": -0.38, "unpaired_electrons": 1, "carriers": "some trapped elsewhere in the film"}, {"uncorrected_energy_over_this_in_hse06_ev": -0.34, "unpaired_electrons": 1, "carriers": "some trapped elsewhere in the film"}], "unpaired_electrons_tried_in_either_method": [1], "starts": {"HSE06": 4, "r²SCAN": 14}, "largest_force_ev_per_angstrom": 0.039, "relaxed_positions_of_atoms_that_moved_over_0.15_angstrom": {"Hf7": [9.85, 2.35, 5.03], "Hf9": [11.19, 4.78, 10.61], "Hf10": [9.16, 4.37, 2.47], "Hf12": [4.4, 6.13, 1.18], "Hf16": [5.55, 5.98, 4.42], "N21": [9.41, 8.29, 0.71], "N29": [0.36, 7.13, 10.75], "N34": [6.91, 7.28, 5.16], "N38": [8.43, 6.5, 2.92], "N39": [8.06, 1.04, 8.72], "O41": [8.52, 9.03, 4.33], "O48": [2.01, 5.7, 9.58], "O49": [1.34, 5.18, 1.74], "O52": [3.94, 6.15, 5.55], "O57": [8.69, 9.97, 9.17], "O60": [9.41, 0.99, 3.52], "O61": [9.49, 7.42, 9.09], "O67": [6.03, 1.96, 5.0], "O73": [10.69, 3.11, 1.35], "O76": [8.76, 8.63, 6.94], "O79": [9.41, 5.82, 11.51], "O80": [8.22, 3.53, 4.22], "O83": [6.01, 6.69, 2.24], "O85": [0.52, 7.77, 2.32], "O87": [3.63, 5.64, 3.15], "O88": [2.82, 7.26, 1.04], "Si90": [8.31, 0.49, 7.1], "Si91": [9.67, 7.28, 10.72], "Si100": [2.79, 5.56, 4.6], "Si102": [1.33, 6.79, 1.31], "Si103": [9.48, 8.87, 8.33], "Si108": [8.44, 7.4, 4.46], "Ti110": [7.52, 7.67, 1.49]}}, {"charge": "0", "unpaired_electrons": 0, "lowest_of_the_charges_tried_at_fermi_levels": "above 0.59 eV and below 2.77 eV", "formation_energy_in_r2scan_ev": 1.18, "bonds_of_the_added_Ti": "N at 1.88, O at 1.93, N at 1.98, O at 2.00, N at 2.31 Å", "other_minima": [{"uncorrected_energy_over_this_in_hse06_ev": 0.14, "unpaired_electrons": 0}], "unpaired_electrons_tried_in_either_method": [0], "starts": {"HSE06": 2, "r²SCAN": 8}, "largest_force_ev_per_angstrom": 0.021, "relaxed_positions_of_atoms_that_moved_over_0.15_angstrom": {"Hf7": [9.85, 2.31, 5.05], "Hf10": [9.06, 4.45, 2.62], "N35": [7.14, 9.43, 1.78], "N38": [8.21, 6.42, 3.02], "O41": [8.58, 8.99, 4.27], "O43": [9.75, 11.28, 6.94], "O61": [9.2, 7.51, 9.03], "O70": [7.26, 7.36, 10.7], "O76": [8.8, 8.73, 6.86], "O80": [8.19, 3.44, 4.27], "Si103": [9.46, 8.92, 8.28], "Si108": [8.46, 7.37, 4.46], "Ti110": [7.43, 7.58, 1.62]}}, {"charge": "−1", "unpaired_electrons": 1, "carriers": "on or beside the defect", "lowest_of_the_charges_tried_at_fermi_levels": "above 2.77 eV and below 3.91 eV", "formation_energy_in_r2scan_ev": 3.63, "correction_included_in_hse06_ev": 0.31, "bonds_of_the_added_Ti": "N at 1.95, O at 2.10, O at 2.13, N at 2.15, N at 2.33 Å", "atoms_with_most_spin": [{"atom": "Ti110", "spin": 0.93}], "unpaired_electrons_tried_in_either_method": [1], "starts": {"HSE06": 1, "r²SCAN": 10}, "largest_force_ev_per_angstrom": 0.019, "relaxed_positions_of_atoms_that_moved_over_0.15_angstrom": {"Hf10": [9.01, 4.43, 2.66], "N38": [8.12, 6.22, 3.17], "O41": [8.55, 8.87, 4.1], "Ti110": [7.46, 7.63, 1.68]}}, {"charge": "−2", "unpaired_electrons": 0, "carriers": "on or beside the defect", "lowest_of_the_charges_tried_at_fermi_levels": "above 3.91 eV", "formation_energy_in_r2scan_ev": 6.52, "correction_included_in_hse06_ev": 0.82, "bonds_of_the_added_Ti": "N at 1.85, O at 2.05, O at 2.15, N at 2.17, N at 2.24 Å", "shortest_new_or_shortened_unbridged_contacts_between_the_films_cations": ["Hf2–Si108 at 3.15 Å"], "other_minima": [{"uncorrected_energy_over_this_in_hse06_ev": 0.18, "unpaired_electrons": 2, "carriers": "some trapped elsewhere in the film"}], "unpaired_electrons_tried_in_either_method": [0, 2], "starts": {"HSE06": 2, "r²SCAN": 20}, "largest_force_ev_per_angstrom": 0.015, "relaxed_positions_of_atoms_that_moved_over_0.15_angstrom": {"Hf1": [6.16, 1.35, 8.85], "Hf2": [8.32, 10.44, 3.22], "Hf7": [9.73, 2.3, 5.07], "Hf15": [4.39, 0.71, 5.79], "Hf16": [5.99, 6.13, 4.29], "Hf17": [6.94, 9.28, 6.4], "N21": [9.33, 8.37, 0.68], "N27": [2.94, 1.87, 6.9], "N28": [10.32, 10.12, 2.59], "N34": [7.04, 7.64, 5.07], "N36": [0.35, 6.44, 7.09], "N39": [8.24, 1.17, 9.05], "O41": [7.51, 10.51, 4.92], "O43": [9.8, 11.28, 7.06], "O44": [5.02, 10.11, 5.8], "O50": [7.01, -0.09, 7.12], "O53": [8.55, 1.88, 6.66], "O54": [4.69, 9.37, 3.1], "O55": [1.44, 4.01, 7.33], "O56": [10.58, 3.78, 3.79], "O57": [8.8, 10.21, 9.06], "O58": [9.93, 7.05, 4.77], "O60": [9.53, 0.96, 3.58], "O67": [5.75, 2.05, 5.36], "O73": [10.62, 2.96, 1.51], "O76": [8.83, 8.86, 6.84], "O82": [9.92, 3.93, 6.46], "Si90": [8.51, 0.36, 7.52], "Si92": [3.35, 1.17, 8.39], "Si94": [0.01, 4.84, 7.42], "Si98": [1.89, 2.98, 6.15], "Si105": [10.76, 8.92, 1.53], "Si108": [8.48, 7.43, 4.13]}}]}